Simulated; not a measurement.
{"formula": "InVF3", "space_group": "Pm-3m", "property": "phonon spectrum", "method": {"name": "harmonic phonons by finite displacements in r²SCAN+U", "program": "The DFT code for the forces and phonopy 4.13 for the interpolation, with our own scripts for the force constants and sums", "known_error": "In our tests of r²SCAN on magnetic insulators, mostly with a U, the highest optical frequency at Γ, without any longitudinal shift, was typically 1% from the measured one and at worst 35% (17 crystals), and the entropy, which lacks the spins' part, up to 22% too low (4)."}, "notes": ["The force constants are from frozen waves at 5 distinct wavevectors, on a superlattice that is at least 11 Å across.", "The LO–TO splitting is from Born charges and ε∞ found by perturbation theory with PBEsol+U, on the crystal as relaxed in PBEsol+U, with a U of 2.4 eV on V, so the longitudinal modes and the highest frequency are less sure than the rest.", "The optical frequencies at Γ are without the shift of the longitudinal modes.", "The sums over the modes are given whether or not the crystal survives to each temperature, and leave out anharmonicity, thermal expansion and the spins' part.", "An instability between the calculated wavevectors could be missed, as could a weak one to a uniform strain.", "The Debye temperature is that of a Debye spectrum with the same mean frequency, and can lie far from the usual one, which rests on the sound waves.", "The dispersion's lines are in the reciprocal axes of the conventional cell, and run from Γ up to the wave that doubles the primitive cell. A point with * is interpolated, which is least sure for the lowest branches, and can make a real mode imaginary. At ζ = 0 the longitudinal modes have their shift for that direction.", "The remaining notes are on the crystal's structure and ground state.", "In our tests on five chlorides and bromides, the gap in r²SCAN with a U was up to 1.5 eV too narrow. We have tested no fluoride, whose gap may be several eV too narrow.", "r²SCAN+U can choose the wrong magnetic order, or give one to a crystal that really has none."], "values": {"has_imaginary_modes": false, "highest_frequency_cm-1": 502, "optical_frequencies_at_gamma_cm-1": [26, 26, 26, 166, 166, 166, 173, 173, 173, 434, 434, 434], "highest_longitudinal_frequency_at_gamma_cm-1": 492, "frequencies_at_zone_boundary_cm-1": {"X": [23, 23, 95, 95, 97, 98, 98, 169, 182, 186, 186, 331, 434, 434, 455], "R": [27, 27, 27, 61, 61, 61, 103, 103, 103, 291, 291, 291, 405, 405, 502], "M": [27, 58, 58, 63, 123, 123, 128, 128, 133, 210, 290, 290, 405, 434, 484]}, "dispersion_cm-1": {"(ζ, 0, 0)": {"ζ = 0": [0, 0, 0, 26, 26, 109, 166, 166, 166, 173, 173, 215, 434, 434, 492], "ζ = 1/8*": [16, 16, 30, 30, 49, 123, 162, 162, 166, 174, 174, 226, 434, 434, 490], "ζ = 1/4*": [22, 22, 46, 46, 78, 147, 147, 154, 167, 178, 178, 261, 435, 435, 482], "ζ = 3/8*": [23, 23, 70, 70, 93, 124, 124, 168, 175, 183, 183, 307, 434, 434, 466], "ζ = 1/2": [23, 23, 95, 95, 97, 98, 98, 169, 182, 186, 186, 331, 434, 434, 455]}, "(ζ, ζ, 0)": {"ζ = 0": [0, 0, 0, 26, 26, 109, 166, 166, 166, 173, 173, 215, 434, 434, 492], "ζ = 1/8*": [20, 28, 36, 55, 59, 122, 161, 161, 165, 171, 185, 231, 432, 435, 491], "ζ = 1/4*": [25, 44, 65, 75, 78, 146, 147, 157, 165, 169, 224, 259, 424, 435, 489], "ζ = 3/8*": [27, 54, 66, 73, 98, 131, 132, 143, 151, 201, 269, 280, 412, 434, 486], "ζ = 1/2": [27, 58, 58, 63, 123, 123, 128, 128, 133, 210, 290, 290, 405, 434, 484]}, "(ζ, ζ, ζ)": {"ζ = 0": [0, 0, 0, 26, 26, 109, 166, 166, 166, 173, 173, 215, 434, 434, 492], "ζ = 1/8*": [29, 29, 59, 59, 64, 122, 156, 162, 162, 184, 184, 234, 432, 432, 492], "ζ = 1/4": [39, 39, 66, 86, 86, 126, 145, 145, 169, 220, 220, 252, 426, 426, 497], "ζ = 3/8*": [36, 36, 51, 80, 80, 85, 115, 115, 146, 267, 267, 274, 414, 414, 502], "ζ = 1/2": [27, 27, 27, 61, 61, 61, 103, 103, 103, 291, 291, 291, 405, 405, 502]}}, "density_of_states": {"bin_width_cm-1": 40, "percent_of_modes": [9, 16, 12, 16, 13, 4, 5, 5, 0, 0, 13, 1, 6]}, "mean_frequency_cm-1": 194, "mean_frequency_by_element_cm-1": {"In": 51, "V": 253, "F": 222}, "debye_temperature_of_the_mean_frequency_K": 373, "widest_gap_cm-1": 74, "branch_groups": [{"branches": 12, "range_cm-1": [0, 331], "kinetic_energy_percent": {"F": 54, "In": 25, "V": 21}}, {"branches": 2, "range_cm-1": [405, 435], "kinetic_energy_percent": {"F": 80, "V": 20}}, {"branches": 1, "range_cm-1": [455, 502], "kinetic_energy_percent": {"F": 88, "V": 12}}], "zero_point_energy_meV_per_atom": 36.1, "vibrational_free_energy_meV_per_atom": {"50 K": 35, "100 K": 29, "200 K": 7, "298 K": -25, "600 K": -164, "1000 K": -408}, "vibrational_entropy_J_per_K_mol_atoms": {"50 K": 6.4, "100 K": 14.6, "200 K": 26.9, "298 K": 35.6, "600 K": 52.1, "1000 K": 64.6}, "isochoric_heat_capacity_J_per_K_mol_atoms": {"50 K": 8.8, "100 K": 15.0, "200 K": 20.5, "298 K": 22.5, "600 K": 24.3, "1000 K": 24.7}, "isochoric_specific_heat_at_298_K_J_per_g_K": 0.506, "mean_on_site_force_constant_N_per_m": {"In": 25, "V": 229, "F": 79}, "rms_displacement_along_one_axis_at_298_K_Å": {"In": 0.208, "V": 0.08, "F": 0.163}, "rms_displacement_along_one_axis_at_0_K_Å": {"In": 0.06, "V": 0.041, "F": 0.078}}, "structure": {"cell": {"a": 4.187}, "sites": [["In", "1a", 0, 0, 0], ["V", "1b", 0.5, 0.5, 0.5], ["F", "3c", 0, 0.5, 0.5]], "relaxed_in": "r²SCAN+U (U = 1 eV on V)", "starting_structure": "a calculated one from the Alexandria database"}, "ground_state": {"method": "r²SCAN+U", "program": "dft", "energy_above_hull_meV_per_atom": 61, "magnetic_order": "antiferromagnetic"}, "notes_on_the_results": {"notes": ["The zone's boundary is listed only where a wave doubles the cell. The softest mode there has 95% of its kinetic energy on In, and moves the atoms mostly across the wavevector. In moves furthest.", "The forces are those of its calculated antiferromagnetic order at 0 K."]}, "run_times": {"this_property": ["r²SCAN+U single point (10 atoms, 6×6×6 k-mesh, spin-polarised): 13 s on 4 vCPUs (AMD EPYC).", "r²SCAN+U single point, 11 runs (spin-polarised): from 12 s (10 atoms, 6×6×6 k-mesh) to 38 s (20 atoms, 108 k-points) on 16 vCPUs (AMD EPYC), summing to 4.0 min.", "PBEsol+U single point (10 atoms, 4×4×4 k-mesh, spin-polarised): 6 s on 4 vCPUs (AMD EPYC).", "PBEsol+U relaxation, 2 runs (10 atoms, spin-polarised): 11 s (4×4×4 k-mesh, 5 steps) and 11 s (7×7×7 k-mesh, 2 steps) on 4 vCPUs (AMD EPYC).", "PBEsol+U single point with band energies, 3 runs (10 atoms, 7×7×7 k-mesh, spin-polarised): from 8 s (bands at 12 k-points) to 11 s (bands at 33 k-points) on 4 vCPUs (AMD EPYC), summing to 29 s.", "PBEsol+U DFPT permittivity and Born charges with their ground state (10 atoms, 6×6×6 k-mesh, further k-points of its own for the field's response, spin-polarised): 16 s on 16 vCPUs (AMD EPYC).", "phonopy, phonon spectrum and thermal properties from given force constants (5 atoms): 2 s on 4 vCPUs (AMD EPYC).", "phonopy, phonon density of states from given force constants (5 atoms): 2 s on 4 vCPUs (AMD EPYC).", "phonopy, phonon dispersion from given force constants (5 atoms): 2 s on 4 vCPUs (AMD EPYC).", "Together these used 73 vCPU-minutes."]}}